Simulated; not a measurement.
{"material": "Ti₂Pd₃ on 6H-SiC(000-1)", "family": "contacts to silicon carbide", "design": {"semiconductor": "6H-SiC", "face": "(000-1)", "contact": "Ti2Pd3"}, "name": "Ti₂Pd₃ on 6H-SiC(000-1)", "semiconductor": "6H-SiC", "semiconductor_face": "(000-1)", "contact": "Ti2Pd3", "contact_structure": "relaxed from COD 1522188", "contact_space_group": "Cmcm", "spin": "none, so any magnetic order is left out", "terminating_element": null, "segregated_element": null, "method": "Periodic cells of alternating semiconductor and contact, each with two interfaces and its own orientation of the contact, which takes the strain. The learned potential PET-MAD chose each cell's endings and arrangement. Our DFT code then relaxed all but the semiconductor's middle in r²SCAN (PAW, 480 eV). A barrier joins r²SCAN's Fermi level to the bulk's HSE06 band edges through the electrostatic potential in that middle, with spin–orbit coupling in the valence edge. It is the named face's, and the interface energy is the mean of that face's and the opposite one's. The interface energy is against the bulk semiconductor and the strained contact, whose strain energy is the learned potential's, at the chemical potentials given, which are in the middle of any range that is left free, and against the pure element for any added atoms. That with no reservoir has each cell at the potentials that favour it least, of those that the two crystals allow. A relaxation has settled once its forces are under 0.12 eV/Å and the next step promises under 0.03 eV, or once they are under 0.35 eV/Å and two steps have gained under 0.03 eV.", "check_against_measurements": {"summary": "This method failed its comparison with measurements on such contacts. Against 8 published barriers of cleanly laid or reacted contacts on bare 6H-SiC, it was 0.39 eV off (root mean square), and 0.18 eV too high on average. Seven more, on oxygen-covered 3C-SiC, were 0.71 eV too low. Over all 15, the difference between two contacts was 0.51 eV off, which is worse than the 0.41 eV of predicting none, and had the right sign in only 12 of 23 pairs that differ by 0.2 eV or more. Most compounds, and interface energies, are unchecked. The calculated gaps are 0.11 to 0.14 eV under the measured ones in Hara's thesis (Kyoto University). So these values are this method's, and aren't known to be a real contact's.", "properties": {}}, "notes": ["with one cell, the barrier is that of the arrangement found, and another search could give a different one", "on this polar face the barrier is rough, as the potential's slope in the semiconductor's middle is followed in a straight line to the face", "every interface is clean and at 0 K; the search lets the outer 3 to 4 Å of each crystal mix, which for a reactive metal can take up most or all of the contact, as that may be only 11 Å thick", "the search is short and can miss the lowest arrangement, and the barriers have no image lowering or band bending", "the k-mesh is shifted to leave out the zone's centre, so states at a band's very edge aren't sampled; a negative barrier means that the Fermi level lies in the band, and its size is rough", "VASP supplied the band edges' small steps from the k-mesh to the true extrema, and the spin–orbit shift", "the search could add or remove outer atoms, so the element that meets the contact needn't be the one that usually ends this face"], "electron_barrier_eV": 1.25, "hole_barrier_eV": 1.66, "hse06_band_gap_eV": 2.91, "interface_energy_J_per_m2": 1.58, "interface_energy_with_no_reservoir_J_per_m2": 2.43, "values_are": "means over the cells", "cells_without_a_result": 0, "barrier_standard_error_eV": 0.27, "barrier_standard_error_is": "from the 0.27 eV by which such a contact's cells usually scatter", "chemical_potentials_against_the_elements_eV": {"Si": -0.36, "C": -0.36, "Ti": -0.79, "Pd": -0.52}, "cells": [{"contact_face": "(110)", "contact_strains_percent": [6.3, 0.4], "area_angstrom2": 73.8, "formula": "C81Pd45Si90Ti24", "electron_barrier_eV": 1.25, "hole_barrier_eV": 1.66, "interface_energy_J_per_m2": 1.58, "rough_electron_barrier_at_the_opposite_face_eV": 1.28, "k_mesh": [4, 4, 1], "largest_force_eV_per_angstrom": 0.099, "relaxation_settled": true, "thickest_mixed_layer_angstrom": 0.5, "contact_atoms": 69, "contact_atoms_over_3.6_angstrom_from_the_semiconductors": 46, "structure_from_the_learned_potential": {"lattice_angstrom": [[9.23, 0.0, 0.0], [4.615, 7.993, 0.0], [0.744, -0.817, 39.631]], "species": ["Pd", "Pd", "Ti", "Ti", "Pd", "Pd", "Pd", "Pd", "Ti", "Ti", "Pd", "Pd", "Si", "Pd", "Pd", "Pd", "Si", "Si", "Si", "Si", "Si", "Si", "Si", "Si", "Si", "C", "C", "C", "C", "C", "C", "C", "C", "C", "Si", "Si", "Si", "Si", "Si", "Si", "Si", "Si", "Si", "C", "C", "C", "C", "C", "C", "C", "C", "C", "Si", "Si", "Si", "Si", "Si", "Si", "Si", "Si", "Si", "C", "C", "C", "C", "C", "C", "C", "C", "C", "Si", "Si", "Si", "Si", "Si", "Si", "Si", "Si", "Si", "C", "C", "C", "C", "C", "C", "C", "C", "C", "Si", "Si", "Si", "Si", "Si", "Si", "Si", "Si", "Si", "C", "C", "C", "C", "C", "C", "C", "C", "C", "Si", "Si", "Si", "Si", "Si", "Si", "Si", "Si", "Si", "C", "C", "C", "C", "C", "C", "C", "C", "C", "Si", "Si", "Si", "Si", "Si", "Si", "Si", "Si", "Si", "C", "C", "C", "C", "C", "C", "C", "C", "C", "Si", "Si", "Si", "Si", "Si", "Si", "Si", "Si", "Si", "C", "C", "C", "C", "C", "C", "C", "C", "C", "Si", "Si", "Si", "Si", "Si", "Si", "Si", "Si", "Si", "C", "C", "C", "C", "C", "C", "C", "C", "C", "Si", "Si", "Si", "Si", "Si", "Si", "Si", "Si", "Pd", "Pd", "Pd", "Pd", "Pd", "Pd", "Ti", "Pd", "Pd", "Ti", "Pd", "Pd", "Ti", "Ti", "Pd", "Pd", "Ti", "Ti", "Pd", "Pd", "Pd", "Pd", "Ti", "Ti", "Pd", "Pd", "Ti", "Ti", "Pd", "Pd", "Pd", "Pd", "Ti", "Ti", "Pd", "Pd", "Ti", "Ti", "Pd", "Pd", "Pd", "Pd", "Ti", "Ti", "Pd", "Pd", "Ti", "Ti", "Pd", "Pd", "Pd", "Pd", "Ti", "Ti"], "cartesian_positions_angstrom": [[11.347, 5.945, -15.173], [4.198, 1.987, -15.119], [6.559, 0.864, -14.539], [4.412, 4.749, -14.359], [13.492, 7.681, -14.043], [6.652, 3.489, -13.812], [6.767, 6.514, -13.15], [9.258, 2.417, -13.102], [8.87, 5.024, -12.875], [2.173, 1.082, -12.973], [9.26, 7.774, -12.748], [11.361, 4.214, -12.721], [11.409, 6.625, -12.876], [4.483, 2.611, -12.368], [7.209, 0.97, -12.136], [4.393, 5.792, -12.091], [9.222, 1.838, -10.553], [6.189, 7.043, -10.543], [7.718, 4.448, -10.469], [3.171, 1.833, -10.439], [9.218, 7.113, -10.384], [10.777, 4.434, -10.382], [12.279, 7.106, -10.333], [4.597, 4.35, -10.308], [6.071, 1.818, -10.312], [1.556, 0.888, -9.989], [7.707, 0.916, -9.781], [7.688, 6.213, -9.774], [9.234, 3.549, -9.77], [4.628, 6.225, -9.766], [10.756, 6.219, -9.738], [6.181, 3.574, -9.737], [4.604, 0.874, -9.683], [3.054, 3.548, -9.67], [1.542, 0.89, -7.964], [9.228, 3.549, -7.885], [7.686, 6.216, -7.885], [7.694, 0.902, -7.877], [4.619, 6.216, -7.871], [10.765, 6.219, -7.85], [6.162, 3.561, -7.845], [4.611, 0.885, -7.821], [3.069, 3.551, -7.817], [0.011, 0.01, -7.293], [7.672, 7.995, -7.268], [1.528, 2.645, -7.264], [9.224, 5.327, -7.254], [7.696, 2.666, -7.248], [6.153, 5.335, -7.246], [6.164, 0.004, -7.24], [12.309, 5.338, -7.237], [4.621, 2.669, -7.229], [0.008, 0.005, -5.368], [1.534, 2.654, -5.358], [3.078, 5.334, -5.343], [3.066, 0.001, -5.359], [4.619, 2.667, -5.339], [6.155, 5.333, -5.348], [6.159, 0.001, -5.344], [7.695, 2.665, -5.349], [9.229, 5.329, -5.354], [7.699, 0.888, -4.725], [9.232, 3.552, -4.723], [10.768, 6.218, -4.72], [1.536, 0.886, -4.722], [3.073, 3.551, -4.724], [4.617, 6.224, -4.725], [4.612, 0.885, -4.724], [6.157, 3.556, -4.718], [7.692, 6.219, -4.724], [7.692, 0.888, -2.831], [9.23, 3.553, -2.831], [10.768, 6.217, -2.831], [1.538, 0.888, -2.831], [3.077, 3.553, -2.831], [4.615, 6.217, -2.831], [4.615, 0.888, -2.831], [6.153, 3.553, -2.831], [7.692, 6.217, -2.831], [6.153, 1.776, -2.204], [7.692, 4.441, -2.204], [9.23, 7.105, -2.204], [9.23, 1.776, -2.204], [10.768, 4.441, -2.204], [12.307, 7.105, -2.204], [3.077, 1.776, -2.204], [4.615, 4.441, -2.204], [6.153, 7.105, -2.204], [6.153, 1.776, -0.317], [7.692, 4.441, -0.317], [9.23, 7.105, -0.317], [9.23, 1.776, -0.317], [10.768, 4.441, -0.317], [12.307, 7.105, -0.317], [3.077, 1.776, -0.317], [4.615, 4.441, -0.317], [6.153, 7.105, -0.317], [0.0, 0.0, 0.307], [1.538, 2.664, 0.307], [3.077, 5.329, 0.307], [3.077, 0.0, 0.307], [4.615, 2.664, 0.307], [6.153, 5.329, 0.307], [6.153, 0.0, 0.307], [7.692, 2.664, 0.307], [9.23, 5.329, 0.307], [0.0, 0.0, 2.2], [1.538, 2.664, 2.2], [3.077, 5.329, 2.2], [3.077, 0.0, 2.2], [4.615, 2.664, 2.2], [6.153, 5.329, 2.2], [6.153, 0.0, 2.2], [7.692, 2.664, 2.2], [9.23, 5.329, 2.2], [6.153, 1.776, 2.831], [7.692, 4.441, 2.831], [9.23, 7.105, 2.831], [9.23, 1.776, 2.831], [10.768, 4.441, 2.831], [12.307, 7.105, 2.831], [3.077, 1.776, 2.831], [4.615, 4.441, 2.831], [6.153, 7.105, 2.831], [6.153, 1.774, 4.715], [7.693, 4.438, 4.716], [9.231, 7.1, 4.719], [9.231, 1.776, 4.715], [10.769, 4.439, 4.718], [12.308, 7.1, 4.723], [3.074, 1.777, 4.719], [4.613, 4.441, 4.723], [6.152, 7.102, 4.724], [7.696, 0.887, 5.339], [9.232, 3.551, 5.347], [10.771, 6.208, 5.354], [1.535, 0.888, 5.348], [3.072, 3.556, 5.355], [4.614, 6.214, 5.369], [4.612, 0.884, 5.333], [6.156, 3.553, 5.34], [7.692, 6.21, 5.349], [4.609, 0.882, 7.212], [7.696, 0.886, 7.22], [6.157, 3.552, 7.221], [9.231, 3.55, 7.234], [1.533, 0.886, 7.234], [7.69, 6.208, 7.235], [10.776, 6.206, 7.246], [3.074, 3.558, 7.246], [4.615, 6.214, 7.268], [4.618, 2.665, 7.815], [6.158, -0.003, 7.814], [7.679, 7.982, 7.841], [7.693, 2.661, 7.85], [10.764, 2.662, 7.878], [9.229, 5.321, 7.877], [6.159, 5.318, 7.888], [9.228, 0.005, 7.888], [3.081, 5.327, 7.928], [4.626, 2.64, 9.688], [6.142, 0.014, 9.687], [7.681, 2.653, 9.734], [3.08, -0.003, 9.731], [1.538, 2.658, 9.773], [9.228, 5.324, 9.772], [6.18, 5.303, 9.788], [9.225, 0.027, 9.788], [3.083, 5.327, 9.854], [4.609, 0.879, 10.24], [7.662, 0.891, 10.376], [6.146, 3.518, 10.376], [3.101, 3.508, 10.383], [10.746, 6.252, 10.38], [9.207, 3.534, 10.409], [7.702, 6.218, 10.417], [1.548, 0.889, 10.418], [4.663, 6.239, 10.418], [3.353, 2.994, 12.204], [10.424, 6.725, 12.2], [6.065, 3.118, 12.251], [7.278, 1.021, 12.251], [5.036, 6.453, 12.234], [9.148, 3.496, 12.311], [7.846, 6.457, 12.319], [1.824, 0.89, 12.323], [4.485, 0.809, 12.399], [11.133, 4.645, 13.08], [4.604, 4.536, 13.5], [12.384, 7.037, 13.494], [7.418, 4.484, 13.778], [9.132, 1.508, 13.787], [6.352, 7.21, 14.253], [9.21, 6.581, 14.469], [2.611, 2.022, 14.464], [9.751, 3.849, 14.871], [5.294, 1.282, 15.382], [12.047, 5.176, 15.621], [12.129, 7.943, 15.763], [5.253, 3.869, 15.777], [7.658, 2.646, 16.281], [5.176, 6.538, 16.576], [7.818, 5.455, 16.589], [10.176, 1.383, 16.592], [10.025, 4.016, 17.286], [7.698, 8.001, 16.541], [3.39, 2.806, 17.312], [10.274, 6.867, 17.298], [5.639, 1.479, 17.866], [3.262, 5.449, 18.053], [5.874, 4.242, 18.277], [8.163, 0.307, 18.246], [8.266, 3.015, 18.91], [6.11, 7.094, 18.821], [8.263, 5.658, 19.123], [1.317, 1.696, 19.136], [3.857, 0.486, 19.396], [10.724, 4.453, 19.827], [3.736, 3.066, 19.982], [10.634, 7.088, 19.964], [6.137, 1.889, 20.736], [3.848, 5.824, 20.734], [6.492, 4.7, 20.983], [8.777, 0.677, 20.955], [8.663, 3.262, 21.485], [6.406, 7.333, 21.347], [2.009, 2.118, 21.822], [8.907, 6.089, 21.824], [4.176, 0.69, 22.097], [11.084, 4.699, 22.227], [4.472, 3.507, 22.623], [11.38, 7.507, 22.554], [7.0, 2.381, 23.224], [4.763, 6.358, 23.118], [6.91, 4.954, 23.669], [9.221, 0.986, 23.586], [7.156, 7.771, 24.086], [9.433, 3.748, 24.225], [2.414, 2.381, 24.368], [9.292, 6.365, 24.372]]}, "structure_relaxed_in_r2scan": {"lattice_angstrom": [[9.23, 0.0, 0.0], [4.615, 7.993, 0.0], [0.958, -0.993, 39.518]], "species": ["Pd", "Pd", "Ti", "Ti", "Pd", "Pd", "Pd", "Pd", "Ti", "Ti", "Pd", "Pd", "Si", "Pd", "Pd", "Pd", "Si", "Si", "Si", "Si", "Si", "Si", "Si", "Si", "Si", "C", "C", "C", "C", "C", "C", "C", "C", "C", "Si", "Si", "Si", "Si", "Si", "Si", "Si", "Si", "Si", "C", "C", "C", "C", "C", "C", "C", "C", "C", "Si", "Si", "Si", "Si", "Si", "Si", "Si", "Si", "Si", "C", "C", "C", "C", "C", "C", "C", "C", "C", "Si", "Si", "Si", "Si", "Si", "Si", "Si", "Si", "Si", "C", "C", "C", "C", "C", "C", "C", "C", "C", "Si", "Si", "Si", "Si", "Si", "Si", "Si", "Si", "Si", "C", "C", "C", "C", "C", "C", "C", "C", "C", "Si", "Si", "Si", "Si", "Si", "Si", "Si", "Si", "Si", "C", "C", "C", "C", "C", "C", "C", "C", "C", "Si", "Si", "Si", "Si", "Si", "Si", "Si", "Si", "Si", "C", "C", "C", "C", "C", "C", "C", "C", "C", "Si", "Si", "Si", "Si", "Si", "Si", "Si", "Si", "Si", "C", "C", "C", "C", "C", "C", "C", "C", "C", "Si", "Si", "Si", "Si", "Si", "Si", "Si", "Si", "Si", "C", "C", "C", "C", "C", "C", "C", "C", "C", "Si", "Si", "Si", "Si", "Si", "Si", "Si", "Si", "Pd", "Pd", "Pd", "Pd", "Pd", "Pd", "Ti", "Pd", "Pd", "Ti", "Pd", "Pd", "Ti", "Ti", "Pd", "Pd", "Ti", "Ti", "Pd", "Pd", "Pd", "Pd", "Ti", "Ti", "Pd", "Pd", "Ti", "Ti", "Pd", "Pd", "Pd", "Pd", "Ti", "Ti", "Pd", "Pd", "Ti", "Ti", "Pd", "Pd", "Pd", "Pd", "Ti", "Ti", "Pd", "Pd", "Ti", "Ti", "Pd", "Pd", "Pd", "Pd", "Ti", "Ti"], "cartesian_positions_angstrom": [[10.98, 6.16, -15.009], [4.092, 2.108, -15.21], [6.403, 1.022, -14.472], [4.189, 4.771, -14.421], [13.418, 7.654, -14.05], [6.602, 3.643, -13.867], [6.756, 6.718, -13.088], [9.277, 2.356, -13.094], [8.799, 5.014, -12.909], [2.296, 1.232, -13.029], [9.347, 7.636, -12.76], [11.303, 4.234, -12.768], [11.579, 6.635, -12.719], [4.497, 2.586, -12.453], [7.162, 1.043, -12.191], [4.528, 5.611, -12.208], [9.235, 1.828, -10.531], [6.212, 7.053, -10.532], [7.74, 4.45, -10.494], [3.176, 1.824, -10.443], [9.228, 7.097, -10.386], [10.77, 4.423, -10.391], [12.279, 7.078, -10.324], [4.605, 4.346, -10.314], [6.081, 1.798, -10.317], [1.561, 0.883, -9.95], [7.712, 0.893, -9.787], [7.698, 6.209, -9.756], [9.239, 3.535, -9.753], [4.636, 6.216, -9.788], [10.757, 6.2, -9.716], [6.19, 3.561, -9.75], [4.611, 0.864, -9.685], [3.06, 3.543, -9.682], [1.552, 0.886, -7.951], [9.234, 3.541, -7.88], [7.694, 6.21, -7.881], [7.7, 0.891, -7.878], [4.627, 6.212, -7.88], [10.766, 6.208, -7.845], [6.171, 3.553, -7.858], [4.616, 0.877, -7.828], [3.073, 3.546, -7.828], [0.016, 0.002, -7.285], [7.681, 7.988, -7.253], [1.536, 2.643, -7.251], [9.228, 5.318, -7.238], [7.698, 2.657, -7.242], [6.157, 5.327, -7.245], [6.167, -0.003, -7.232], [12.316, 5.331, -7.234], [4.626, 2.664, -7.23], [0.009, 0.001, -5.366], [1.537, 2.652, -5.355], [3.081, 5.33, -5.346], [3.07, -0.002, -5.356], [4.621, 2.664, -5.343], [6.156, 5.328, -5.35], [6.16, -0.002, -5.344], [7.696, 2.661, -5.35], [9.229, 5.324, -5.35], [7.699, 0.885, -4.722], [9.233, 3.548, -4.719], [10.769, 6.214, -4.717], [1.539, 0.884, -4.718], [3.076, 3.55, -4.72], [4.619, 6.22, -4.722], [4.615, 0.884, -4.72], [6.159, 3.552, -4.716], [7.693, 6.216, -4.719], [7.692, 0.888, -2.831], [9.23, 3.553, -2.831], [10.768, 6.217, -2.831], [1.538, 0.888, -2.831], [3.077, 3.553, -2.831], [4.615, 6.217, -2.831], [4.615, 0.888, -2.831], [6.153, 3.553, -2.831], [7.692, 6.217, -2.831], [6.153, 1.776, -2.204], [7.692, 4.441, -2.204], [9.23, 7.105, -2.204], [9.23, 1.776, -2.204], [10.768, 4.441, -2.204], [12.307, 7.105, -2.204], [3.077, 1.776, -2.204], [4.615, 4.441, -2.204], [6.153, 7.105, -2.204], [6.153, 1.776, -0.317], [7.692, 4.441, -0.317], [9.23, 7.105, -0.317], [9.23, 1.776, -0.317], [10.768, 4.441, -0.317], [12.307, 7.105, -0.317], [3.077, 1.776, -0.317], [4.615, 4.441, -0.317], [6.153, 7.105, -0.317], [0.0, 0.0, 0.307], [1.538, 2.664, 0.307], [3.077, 5.329, 0.307], [3.077, 0.0, 0.307], [4.615, 2.664, 0.307], [6.153, 5.329, 0.307], [6.153, 0.0, 0.307], [7.692, 2.664, 0.307], [9.23, 5.329, 0.307], [0.0, 0.0, 2.2], [1.538, 2.664, 2.2], [3.077, 5.329, 2.2], [3.077, 0.0, 2.2], [4.615, 2.664, 2.2], [6.153, 5.329, 2.2], [6.153, 0.0, 2.2], [7.692, 2.664, 2.2], [9.23, 5.329, 2.2], [6.153, 1.776, 2.831], [7.692, 4.441, 2.831], [9.23, 7.105, 2.831], [9.23, 1.776, 2.831], [10.768, 4.441, 2.831], [12.307, 7.105, 2.831], [3.077, 1.776, 2.831], [4.615, 4.441, 2.831], [6.153, 7.105, 2.831], [6.158, 1.779, 4.717], [7.697, 4.443, 4.715], [9.235, 7.103, 4.72], [9.235, 1.779, 4.715], [10.771, 4.443, 4.716], [12.311, 7.104, 4.723], [3.078, 1.781, 4.72], [4.616, 4.445, 4.723], [6.155, 7.107, 4.725], [7.702, 0.889, 5.339], [9.236, 3.555, 5.344], [10.775, 6.211, 5.354], [1.538, 0.893, 5.35], [3.074, 3.561, 5.354], [4.618, 6.218, 5.37], [4.618, 0.889, 5.334], [6.159, 3.561, 5.339], [7.695, 6.215, 5.35], [4.62, 0.891, 7.214], [7.706, 0.887, 7.221], [6.16, 3.566, 7.221], [9.236, 3.556, 7.231], [1.54, 0.892, 7.239], [7.695, 6.216, 7.239], [10.781, 6.212, 7.249], [3.079, 3.566, 7.249], [4.621, 6.221, 7.273], [4.624, 2.675, 7.815], [6.167, 0.003, 7.815], [7.691, 7.993, 7.837], [7.694, 2.666, 7.829], [10.768, 2.668, 7.878], [9.232, 5.326, 7.876], [6.164, 5.333, 7.896], [9.24, 0.008, 7.897], [3.087, 5.334, 7.93], [4.639, 2.655, 9.689], [6.156, 0.025, 9.69], [7.685, 2.661, 9.705], [3.106, 0.017, 9.722], [1.539, 2.662, 9.78], [9.228, 5.33, 9.778], [6.184, 5.328, 9.808], [9.244, 0.029, 9.808], [3.089, 5.336, 9.865], [4.635, 0.9, 10.243], [7.68, 0.9, 10.364], [6.158, 3.538, 10.364], [3.107, 3.516, 10.38], [10.751, 6.26, 10.376], [9.2, 3.535, 10.402], [7.715, 6.247, 10.423], [1.577, 0.894, 10.426], [4.66, 6.244, 10.47], [3.334, 2.977, 12.186], [10.389, 6.711, 12.183], [6.195, 3.194, 12.24], [7.399, 1.106, 12.24], [4.912, 6.394, 12.325], [8.963, 3.396, 12.289], [7.861, 6.564, 12.316], [1.927, 0.848, 12.318], [4.57, 0.862, 12.393], [11.083, 4.615, 12.992], [4.576, 4.42, 13.539], [12.256, 7.085, 13.531], [7.366, 4.666, 13.782], [9.261, 1.369, 13.79], [6.303, 7.191, 14.284], [9.286, 6.577, 14.468], [2.65, 2.082, 14.45], [9.66, 3.789, 14.734], [5.314, 1.282, 15.298], [11.958, 5.125, 15.522], [12.116, 7.98, 15.88], [5.293, 3.826, 15.875], [7.656, 2.64, 15.976], [5.157, 6.477, 16.53], [7.779, 5.451, 16.526], [10.145, 1.315, 16.544], [9.898, 3.916, 17.178], [7.676, 7.982, 16.557], [3.281, 2.766, 17.272], [10.2, 6.779, 17.298], [5.512, 1.412, 17.775], [3.149, 5.374, 17.906], [5.547, 4.295, 18.491], [8.132, -0.039, 18.443], [8.06, 2.894, 18.646], [6.075, 7.058, 18.785], [8.167, 5.532, 19.077], [1.183, 1.678, 19.109], [3.78, 0.434, 19.356], [10.729, 4.515, 19.681], [3.627, 3.032, 19.915], [10.626, 7.114, 19.93], [6.034, 2.144, 20.473], [3.941, 5.902, 20.504], [6.482, 4.725, 20.981], [8.724, 0.691, 20.929], [8.636, 3.275, 21.202], [6.373, 7.358, 21.29], [1.965, 2.127, 21.786], [8.897, 6.092, 21.745], [4.198, 0.721, 21.962], [11.131, 4.71, 22.106], [4.412, 3.573, 22.526], [11.43, 7.356, 22.505], [7.057, 2.381, 23.048], [4.7, 6.324, 23.043], [6.9, 4.958, 23.629], [9.229, 0.934, 23.566], [7.228, 7.795, 23.963], [9.472, 3.76, 23.937], [2.425, 2.359, 24.306], [9.332, 6.35, 24.27]]}}], "notes_on_the_results": {"notes": ["the search could add or remove atoms at the chemical potentials given, as if from a reservoir, and the interface energy includes what that gained; had the two crystals been their only source, with pure elements left over, the same cells would give 2.43 J/m², or less if those elements reacted in turn"]}, "run_times": ["structure search with the learned potential PET-MAD (240 atoms): 1,189 s on 16 vCPUs (AMD EPYC).", "r²SCAN relaxation in our DFT code (240 atoms): 730 s on 16 vCPUs (Intel Xeon).", "r²SCAN single point in our DFT code (240 atoms): 1,799 s on 16 vCPUs (AMD EPYC)."]}